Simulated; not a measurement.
{"formula": "Ag4(SO4)Te", "space_group": "P2_13", "property": "band gap", "method": {"name": "HSE06, without phonons or spin–orbit coupling, but for the values that name the coupling", "program": "dft", "known_error": "In our tests on 80 compounds of Cu or Ag, HSE06 missed the measured gap by 0.35 eV on average, and was usually too narrow."}, "notes": ["HSE06's band edges were sought on its k-mesh, at points where the ground state's bands lie at or near their edges, and where its own levels pointed to a narrower gap. So a place that symmetry doesn't fix is usually taken from those bands, and is only rough.", "The change that spin–orbit coupling makes to the gap is from HSE06 made self-consistent with it.", "Coordinates of k are in the reciprocal axes of the conventional cell.", "The remaining notes are on the crystal's structure and ground state.", "A crystal with this formula and space group has been made, but this one began from another, predicted structure, and needn't have the same arrangement of atoms."], "structure": {"cell": {"a": 8.741}, "sites": [["Ag", "4a", 0.2593, 0.2593, 0.2593], ["Ag", "12b", 0.0418, 0.6524, 0.2756], ["Te", "4a", 0.5709, 0.5709, 0.5709], ["S", "4a", 0.8763, 0.8763, 0.8763], ["O", "4a", 0.9731, 0.9731, 0.9731], ["O", "12b", 0.0299, 0.2627, 0.7106]], "relaxed_in": "r²SCAN", "starting_structure": "a calculated one from the Open Quantum Materials Database"}, "values": {"band_gap_eV": 1.82, "gap_type": "indirect", "valence_top_at": "near k = (0.4, 0.12, 0)", "conduction_bottom_at": "Γ", "least_direct_gap_eV": 1.89, "least_direct_gap_at": "Γ", "band_gap_with_spin_orbit_eV": 1.74, "least_direct_gap_with_spin_orbit_eV": 1.81}, "ground_state": {"method": "r²SCAN", "program": "dft", "energy_above_hull_meV_per_atom": 0, "band_gap_eV": 1.26, "band_gap_with_spin_orbit_eV": 1.22, "magnetic_order": "none"}, "notes_on_the_results": {"notes": ["At their nearest, the two edges' k-points lie 0.30 Å⁻¹ apart."]}, "run_times": {"this_property": ["HSE06 single point with band energies, 2 runs (40 atoms): 26 s (2×2×2 k-mesh, bands at 2 k-points) and 97 s (3×3×3 k-mesh, bands at 4 k-points) on 32 vCPUs (AMD EPYC).", "HSE06+SOC single point with band energies (40 atoms, 2×2×2 k-mesh, bands at 2 k-points): 5.4 min on 32 vCPUs (AMD EPYC).", "Together these used 4.0 vCPU-hours."]}}